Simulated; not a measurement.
{"formula": "InAlN2", "space_group": "Pna2_1", "property": "point defect", "of": {"defect": "Si on Al's site"}, "method": {"name": "DD-RSH-CAM supercell at one k-point, with the atoms held where r²SCAN left them after a search in PBEsol, and corrected for its size", "program": "VASP 6.6.1, with our DFT code for the band gap and the permittivities, and pydefect 0.10.1 for the correction", "known_error": "Seventeen donors' levels were 0.19 eV from measured ones on average, but the six deeper than 0.1 eV were 0.4 off and the worst 1.7."}, "notes": ["Charges from +1 to −1 were calculated, in a supercell of 64 atoms whose images lie 10.3 Å apart. There, at one mean-value k-point, away from Γ, VASP relaxed eight defect structures with PBEsol, and then, with r²SCAN, the best at each charge that the defect held. A relaxation stops, often at its first step in the second functional, once it is predicted to gain under 4 meV more in the first or 8 meV in the second, and that gain is counted. One that runs out of steps may have up to 50 meV left. The size correction (after Kumagai and Oba) uses a static permittivity of 9.7 to 11.2 by axis.", "Only the nearest neighbours are listed, so longer bonds may be left out.", "A shallow level's depth isn't the hybrid's own, since the model takes its mass and permittivity from the study in r²SCAN.", "The remaining notes are on the crystal's structure and ground state.", "The gap in r²SCAN is typically 20 to 30% too narrow, by our tests."], "caution": "Some of these results are doubtful; see the notes after them.", "structure": {"cell": {"a": 5.714, "b": 6.646, "c": 5.359}, "sites": [["In", "4a", 0.0908, 0.1235, 0], ["Al", "4a", 0.0761, 0.6256, 0.0028], ["N", "4a", 0.0596, 0.6032, 0.3545], ["N", "4a", 0.1042, 0.147, 0.4061]], "relaxed_in": "r²SCAN", "starting_structure": "a calculated one from the Materials Project"}, "values": {"host_band_gap_eV": 3.18, "stable_charges": [1, 0], "transition_levels": [{"charges": "+1/0", "above_valence_band_eV": 3.15, "below_conduction_band_eV": 0.03, "kind": "shallow donor"}]}, "ground_state": {"method": "r²SCAN", "program": "our DFT code", "energy_above_hull_meV_per_atom": 14, "magnetic_order": "none"}, "notes_on_the_results": {"notes": ["VASP then ran DD-RSH-CAM on two of the defect's structures and on the perfect cell, with the atoms held. Those are the states that were stable in r²SCAN or might become so, and the hybrid hasn't tested any other charge. The valence-band top is the perfect cell's highest level, moved by r²SCAN's step from its k-point to the true top, and the gap of 3.2 eV is DD-RSH-CAM's by our DFT code. DD-RSH-CAM's share of exact exchange falls from 100% at short range to 18% at long range, which is the inverse of the crystal's electronic permittivity, and is half way between at 0.4 Å.", "As the Fermi level rises through the gap, the defect's charge goes from +1 to 0. (+1/0) is shallow: no deeper state of its electron was found, and a hydrogen-like model with a calculated band mass of 0.23 free-electron masses binds it by roughly 0.03 eV. No negative state was found to be stable in the gap.", "Counting from the valence-band top, the study from r²SCAN's energies, in HSE06's gap of 2.8 eV, has (+1/0) shallow, about 0.03 eV from the conduction-band bottom by a hydrogen-like model.", "At a charge of +1, it has 4 N at 1.78 Å, where Al had 4 N at 1.90 Å.", "In DD-RSH-CAM some of the charge is in a band at a charge of 0, so that state is left out.", "At a charge of −1 the extra electrons spread widely from each of the search's usual starting structures that settled in PBEsol, whose conduction band lies too low. So four distorted starting structures were relaxed again at a k-point where that band lies 0.76 eV higher. None gave a settled structure with those electrons localised in the gap. A DX centre isn't ruled out.", "These further numbers aren't settled. A state at a charge of 0 isn't counted, since some of the charge is in a band. If it is counted, then by DD-RSH-CAM's own states, at +1 and 0, (+1/0) lies 0.57 eV inside the conduction band. The energy of so spread an electron depends on the cell. At its one k-point, the perfect crystal's lowest empty level lies 1.19 eV above the conduction-band bottom, and the electron gains up to 0.35 eV by exchange with itself."]}, "run_times": {"this_property": ["Our DFT code, r²SCAN DFPT permittivity and Born charges with their ground state (16 atoms, 72 k-points, further k-points of its own for the field's response): 30 s on 16 vCPUs (AMD EPYC).", "Our DFT code, RPA@r²SCAN dielectric matrix at one q-point with its ground state (16 atoms, 2 k-points, 849 empty bands, 150 eV screening cutoff): 7 s on 16 vCPUs (AMD EPYC).", "Our DFT code, DD-RSH-CAM single point (16 atoms, 54 k-points): 83 s on 16 vCPUs (Intel Xeon).", "Our DFT code, DD-RSH-CAM's screened stand-in single point with band energies (16 atoms, 54 k-points, bands at 2 k-points): 67 s on 16 vCPUs (AMD EPYC).", "Our DFT code, r²SCAN single point (16 atoms, 48 k-points): 12 s on 4 vCPUs (Intel Xeon 6975P-C).", "Our DFT code, HSE06 single point with band energies (16 atoms, 54 k-points, bands at 2 k-points): 54 s on 16 vCPUs (AMD EPYC).", "Our DFT code, r²SCAN single point with band energies (16 atoms, 108 k-points, bands at 4 k-points): 10 s on 4 vCPUs (AMD EPYC 9R45).", "Our DFT code, r²SCAN DFPT Γ-point phonons, permittivity and Born charges with their ground state (16 atoms, 72 k-points, further k-points of its own for the field's response): 5 s on one H100 GPU.", "pydefect, finite-size charge corrections, 8 runs: 2 to 3 s each on 4 vCPUs, summing to 18 s.", "Its runs, timed or not, include those on the perfect crystal, and the semilocal search for the defect's structures."]}}